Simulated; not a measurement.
{"formula": "YRh4Si2", "space_group": "Pnma", "property": "barrier to an atom's migration", "of": {"atom": "Rh", "mechanism": "interstitial", "path": "the easiest"}, "method": {"name": "a search for hops in the learned potential PET-MAD, which gave no path to be calculated in r²SCAN", "program": "UPET 0.3.1 and ASE 3.30", "known_error": "For self-interstitials in our tests, plain r²SCAN was within 0.06 eV of the measured barrier in four pure metals, and 0.8 eV above it in platinum."}, "notes": ["The search ran in the learned potential PET-MAD, in a supercell of 84 atoms that repeats every 9.0 Å, with the crystal's lattice held. The interstitial and its saddles were then relaxed again in a cell of 168 atoms (14.4 Å), whose energies are given.", "Within one search, any second potential only recalculates the energies, with no atom moved, and its figures aren't given here."], "structure": {"cell": {"a": 11.206, "b": 4.091, "c": 9.035}, "sites": [["Y", "4c", 0.1757, 0.25, 0.1492], ["Rh", "4c", -0.0002, 0.25, 0.8852], ["Rh", "4c", 0.1544, 0.25, 0.4933], ["Rh", "4c", 0.2308, 0.25, 0.8185], ["Rh", "4c", 0.4411, 0.25, 0.1734], ["Si", "4c", 0.3637, 0.25, 0.412], ["Si", "4c", 0.442, 0.25, 0.8841]], "relaxed_in": "r²SCAN", "starting_structure": "a calculated one from the Materials Cloud three-dimensional crystals database, as copied in the data set Massive Atomic Diversity"}, "values": {"barrier_eV": null}, "ground_state": {"method": "r²SCAN", "program": "dft", "energy_above_hull_meV_per_atom": 8, "magnetic_order": "none"}, "notes_on_the_results": {"notes": ["No barrier is given, since in the learned potential PET-MAD the extra Rh takes a site of Si and pushes that atom out, which would then move on in its place.", "The interstitial can rest in several forms. Form A is a pair of Rh atoms 4.49 Å apart that share one Rh3 site (1 atom of Si has moved 2.3 Å). Form B, which is 0.53 eV higher, is a pair of Rh atoms 2.33 Å apart that share one Rh4 site. Form C, which is 1.12 eV higher, is a pair of Rh atoms 2.34 Å apart that share one Rh1 site.", "Energies are counted from the interstitial's lowest form. The interstitial's lowest hops are one from form B to form C, in which 3 atoms move together, by 1.17, 1.09 and 0.91 Å, with its saddle at 1.12 eV; one from form A to form B, in which 4 atoms move, but not in step, by 2.48, 2.39, 1.17 and 0.83 Å, at 1.20 eV; one from form A to form B, in which 4 atoms move, but not in step, by 2.51, 2.06, 1.17 and 0.83 Å, at 1.67 eV; one from form A to form C, in which 4 atoms move, but not in step, by 2.61, 2.51, 0.91 and 0.83 Å, at 1.67 eV; one from form A to form B, in which 4 atoms move, but not in step, by 2.51, 2.07, 1.17 and 0.83 Å, at 1.67 eV. Of 68 candidate hops, 27 were followed to a saddle. The search dropped 1 of the 68 beforehand, for lying over about 5 eV halfway or for sliding to another resting place.", "As the potential relaxes them, without DFT, the hops that it followed to a saddle cross the crystal along b at 1.12 eV, which fails a check and may be far off. That figure doesn't count as a value. Halfway along, and roughly relaxed by the potential in the smaller cell, one hop whose saddle wasn't reached lies at 0.33 eV. The search broke down there, so that is no result. Its band had its highest image at 2.28 eV when given up, which is no result either. Every barrier, place, length and energy here, but the perfect crystal's, comes from structures that the learned potential relaxed and DFT didn't."]}, "run_times": {"this_property": ["The learned potential PET-MAD, relaxations and nudged elastic bands for an interstitial's hops, then single points of the smaller cell in PET-OMat (85 atoms, at least 27 paths, minima and saddles relaxed again with 169 atoms): 5.1 h on 16 vCPUs (Intel Xeon)."]}}